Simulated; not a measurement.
{"formula": "BaBiO3", "space_group": "C2/m", "property": "Raman spectrum", "method": {"name": "harmonic modes at Γ, from force constants, Born charges and Raman tensors by perturbation theory in r²SCAN, with Placzek's formula for a powder's areas at 532 nm and 300 K, off resonance", "program": "The DFT code, with our own scripts for the modes, their symmetries and their areas", "known_error": "In our tests on 40 insulators, half of 110 measured Raman lines were met within 1.4%, and nine in ten within 7%."}, "notes": ["Strongest means of largest area. Widths aren't calculated, and a narrow line may stand taller.", "Wavevectors q are in the reciprocal axes of the conventional cell.", "The vibrations are calculated without spin–orbit coupling, which can shift them with such heavy atoms."], "caution": "Some of these results are doubtful; see the notes after them.", "values": {"lines_allowed_by_symmetry": 12, "strongest_line_cm-1": null, "strongest_line_percent_of_area": null, "strongest_line_efficiency_1e-9_per_cm_per_sr": null, "total_efficiency_1e-9_per_cm_per_sr": null, "lines": [{"frequency_cm-1": 52, "symmetry": "Bg", "area_percent_of_strongest": null, "kinetic_energy_and_motion": "O 75%, Ba 25%"}, {"frequency_cm-1": 185, "symmetry": "Ag", "area_percent_of_strongest": null, "kinetic_energy_and_motion": "O 96%"}, {"frequency_cm-1": 319, "symmetry": "Ag", "area_percent_of_strongest": null, "kinetic_energy_and_motion": "O 100%"}, {"frequency_cm-1": 481, "symmetry": "Ag", "area_percent_of_strongest": null, "kinetic_energy_and_motion": "O 100%; stretches Bi–O"}, {"frequency_cm-1": 516, "symmetry": "Ag", "area_percent_of_strongest": null, "kinetic_energy_and_motion": "O 100%; stretches Bi–O"}], "other_lines_cm-1": [64, 98, 101, 107, 291, 300, 487], "optical_modes_by_where_symmetry_allows_them": {"Raman": "7Ag + 5Bg", "infrared": "6Au + 9Bu"}, "mean_electronic_permittivity": 8.43}, "measured": ["Measured: electronic permittivity 5 (fit of reflectivity spectra).", "Measured: electronic permittivity 5.7."], "structure": {"cell": {"a": 10.641, "b": 6.15, "c": 6.207, "beta": 125.33}, "sites": [["Ba", "4i", 0.2489, 0, 0.7425], ["Bi", "2a", 0, 0, 0], ["Bi", "2d", 0, 0.5, 0.5], ["O", "4i", 0.2606, 0, 0.1886], ["O", "8j", 0.0396, 0.2577, 0.3011]], "relaxed_in": "r²SCAN", "starting_structure": "a measured one from the Crystallography Open Database"}, "ground_state": {"method": "r²SCAN", "program": "dft", "energy_above_hull_meV_per_atom": 0, "magnetic_order": "none"}, "notes_on_the_results": {"notes": ["Of the 12 lines, 5 are described in full.", "In r²SCAN the crystal has almost no gap, so any laser would be in resonance. So the lines' areas are unsettled, and nothing that rests on them counts as a value.", "By the unsettled areas, the line of largest area, at 516 cm⁻¹ and of symmetry Ag, has an efficiency of 501911 × 10⁻⁹ per cm and steradian, and 85% of the area of all the lines. Together, they have 587771 in the same unit.", "With a least direct gap of only 1.27 eV in r²SCAN, the Raman strengths are rough, and in our test a gap of 1.2 eV gave ZnO the wrong strongest line. They grow fast as a gap narrows, so any error in the gap shows in them, and a laser of 2.33 eV that is near the real gap, or above it, gives other strengths, by resonance.", "Its harmonic spectrum, by frozen waves, has a mode of 16i cm⁻¹ at the zone-boundary point q = (1, 0, 0), so the crystal may distort at 0 K, and all of this is for the undistorted structure.", "The remaining notes are on the crystal's structure and ground state.", "In r²SCAN, a gap as narrow as this crystal's is often half the real one, or less."]}, "run_times": {"this_property": ["r²SCAN DFPT Γ-point phonons, permittivity and Born charges with their ground state (10 atoms, 5×5×5 k-mesh, 6×6×6 k-mesh for the field's response in a reduced basis): 8.1 min on 16 vCPUs (Intel Xeon).", "r²SCAN DFPT Raman tensors and χ⁽²⁾ with their ground state (10 atoms, 4×4×4 k-mesh, 8×8×8 k-mesh for the field's response in a reduced basis): 16 min on 16 vCPUs (AMD EPYC).", "Together these used 6.4 vCPU-hours."]}}